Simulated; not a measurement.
{"formula": "WRh3", "space_group": "P6_3/mmc", "property": "relaxed structure and formation energy", "method": {"name": "r²SCAN", "program": "dft", "known_error": "On alloys and other crystals with few anions or none in our tests, it missed measured formation enthalpies by 0.05 eV per atom and volumes by 1.5% on average."}, "notes": ["A learned potential took the relaxation's first steps, and DFT finished it. No distortion of lower symmetry was looked for, except any that an order of spins or orbitals brings, so the crystal may be unstable against one.", "The values with spin–orbit coupling rest on a further run, with no atom moved. All the others leave it out.", "The hull is built from a list of measured and predicted phases of these elements, in the same method. Most of those were relaxed by a learned potential and then loosely by DFT, which in a few left the potential's cell as it was.", "In our tests the cohesive energies of 22 transition metals missed by 0.4 eV per atom on average, and a compound carries its elements' errors in proportion.", "The states at the Fermi level are averaged over about 0.1 eV.", "The formation energy is relative to bcc W and fcc Rh."], "values": {"formation_energy_eV_per_atom": -0.28, "energy_above_hull_meV_per_atom": 0, "cohesive_energy_eV_per_atom": 6.35, "band_gap_eV": 0.0, "states_at_fermi_level_per_eV_per_atom": 0.77, "unenhanced_sommerfeld_coefficient_mJ_per_K2_per_mol_of_atoms": 1.82, "density_g_per_cm3": 14.56, "volume_Å3_per_atom": 14.04, "magnetic_order": "none", "formation_energy_with_spin_orbit_eV_per_atom": -0.273, "band_gap_with_spin_orbit_eV": 0.0, "states_at_fermi_level_with_spin_orbit_per_eV_per_atom": 0.77, "dimensions_of_bonding": 3, "is_polar": false, "nearest_neighbours_Å": {"W–Rh": 2.68}, "neighbours": {"W": "12 Rh (6 at 2.68 and 6 at 2.73 Å) [anticuboctahedron]", "Rh": "4 W (2 at 2.68 and 2 at 2.73 Å) and 8 Rh (4 at 2.68, 2 at 2.73 and 2 at 2.74 Å) [anticuboctahedron]"}, "shortest_distances_of_other_pairs_Å": {"W–W": 3.83}, "lowest_mixture_of_other_formulas": [{"formula": "WRh5", "space_group": "Cmmm", "share_of_atoms": 0.5, "formation_energy_eV_per_atom": -0.202, "structure_is_from": "Alexandria"}, {"formula": "WRh2", "space_group": "Pnma", "share_of_atoms": 0.5, "formation_energy_eV_per_atom": -0.264, "structure_is_from": "Alexandria"}], "energy_above_that_mixture_meV_per_atom": -47}, "measured": ["Measured at an unlisted temperature: a = 5.453 Å and c = 4.350 Å (Giessen et al., Journal of the Less-Common Metals 10, 147, 1966; COD 1523678). The relaxed volume is 0.3% larger. In the measured cell, the relaxed fractional coordinates put every atom within 0.01 Å of its measured place.", "Measured: volume 14.00 Å³/atom (diffraction)."], "structure": {"cell": {"a": 5.467, "c": 4.34}, "sites": [["W", "2c", "1/3", "2/3", 0.25], ["Rh", "6h", 0.833, 0.666, 0.25]], "relaxed_in": "r²SCAN", "before_relaxation": {"source": "a measured one from the Crystallography Open Database", "space_group": "P6_3/mmc", "cell": {"a": 5.453, "c": 4.35}, "sites": [["W", "2c", "1/3", "2/3", 0.25], ["Rh", "6h", 0.833, 0.666, 0.25]]}}, "notes_on_the_results": {"notes": ["Learned potentials relaxed some other structures of this formula and put them higher, and DFT didn't calculate them, so one may still be lower. The nearest are in space groups Pm-3m and P-6m2, and are estimated to lie about 55 and 200 meV per atom higher.", "The relaxed crystal is itself among the listed phases, one from the Materials Project, and the Materials Project or the COD lists a sample in its space group.", "No lower state came from starting with parallel or opposed spins."]}, "run_times": {"relaxation_and_ground_state": ["r²SCAN single point, 15 runs (8 atoms): from 5 s (392 k-points, light settings) to 1.8 min (392 k-points, spin-polarised, light settings) on 4 vCPUs, summing to 9.5 min.", "r²SCAN single point, 2 runs (16 atoms, 192 k-points, spin-polarised, light settings): 20 to 52 s each on 16 vCPUs.", "r²SCAN relaxation (8 atoms, 441 k-points, 4 steps): 26 s on 4 vCPUs (AMD EPYC).", "r²SCAN single point with band energies (8 atoms, 441 k-points, bands at 166 k-points): 20 s on 4 vCPUs (AMD EPYC).", "r²SCAN single point with density of states (8 atoms, 189 k-points, 1,512-point k-mesh for the density of states): 13 s on 4 vCPUs (AMD EPYC).", "r²SCAN+SOC single point with density of states (8 atoms, 189 k-points, 1,512-point k-mesh for the density of states): 61 s on 16 vCPUs (Intel Xeon).", "Together these used 78 vCPU-minutes."]}}